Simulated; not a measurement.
{"formula": "Ra(OH)Br", "space_group": "Pnma", "property": "relaxed structure and formation energy", "method": {"name": "r²SCAN", "program": "dft", "known_error": "On oxides and halides in our tests, it missed measured formation enthalpies by 0.07 eV per atom and volumes by 1% on average."}, "notes": ["A learned potential took the relaxation's first steps, and DFT finished it. No distortion of lower symmetry was looked for, except any that an order of spins or orbitals brings, so the crystal may be unstable against one.", "The values with spin–orbit coupling rest on a further run, with no atom moved. All the others leave it out.", "The hull is built from a list of measured and predicted phases of these elements, in the same method. Most of those were relaxed by a learned potential and then loosely by DFT, which in a few left the potential's cell as it was.", "The formation energy leaves out zero-point energy, which matters with so much hydrogen.", "The formation energy is relative to bcc Ra, O₂ molecules, H₂ molecules and solid Br₂.", "Our list of phases has no other structure of this formula, so none was compared.", "Nearly all the compounds of Ra from which the hull is built are copies of like elements' compounds, so a missing competing phase is likelier than usual.", "Radium has no stable isotope, so this crystal is radioactive.", "The gap in r²SCAN is typically 20 to 30% too narrow, by our tests.", "With spin–orbit coupling a gap in r²SCAN is usually too narrow, so it needn't be nearer the real one than the gap without."], "values": {"formation_energy_eV_per_atom": -2.15, "energy_above_hull_meV_per_atom": 0, "cohesive_energy_eV_per_atom": 4.14, "band_gap_eV": 4.58, "gap_is_direct": true, "least_direct_gap_eV": 4.58, "density_g_per_cm3": 5.69, "volume_Å3_per_atom": 23.55, "magnetic_order": "none", "formation_energy_with_spin_orbit_eV_per_atom": -2.148, "band_gap_with_spin_orbit_eV": 4.48, "least_direct_gap_with_spin_orbit_eV": 4.48, "dimensions_of_bonding": 3, "is_polar": false, "nearest_neighbours_Å": {"O–H": 0.96, "Ra–O": 2.69, "H–Br": 3.0}, "neighbours": {"Ra": "3 O (1 at 2.69 and 2 at 2.72 Å) and 5 Br (1 at 3.55, 2 at 3.57 and 2 at 3.58 Å) [RaO₃Br₅ square antiprism]", "O": "1 H at 0.96 Å and 3 Ra (1 at 2.69 and 2 at 2.72 Å)", "H": "1 O at 0.96 Å, facing 2 Br at 3.00 Å (O–H···Br 130°)", "Br": "2 H at 3.00 Å (bonded to other atoms) and 5 Ra (1 at 3.55, 2 at 3.57 and 2 at 3.58 Å)"}, "lowest_mixture_of_other_formulas": [{"formula": "Ra(OH)2", "space_group": "P2_1/c", "share_of_atoms": 0.625, "formation_energy_eV_per_atom": -1.869, "structure_is_by_analogy": true}, {"formula": "RaBr2", "space_group": "Pnma", "share_of_atoms": 0.375, "formation_energy_eV_per_atom": -2.504, "structure_is_by_analogy": true}], "energy_above_that_mixture_meV_per_atom": -43}, "structure": {"cell": {"a": 7.789, "b": 4.531, "c": 10.677}, "sites": [["Ra", "4c", 0.1985, 0.25, 0.0946], ["O", "4c", 0.3616, 0.25, 0.4611], ["H", "4c", 0.2647, 0.25, 0.405], ["Br", "4c", 0.4631, 0.25, 0.8243]], "relaxed_in": "r²SCAN", "before_relaxation": {"source": "a guess, made by putting other elements into another crystal's structure, with its cell estimated from like compounds, by learned potentials and a fit to DFT's volumes", "space_group": "Pnma", "cell": {"a": 7.708, "b": 4.57, "c": 10.699}, "sites": [["Ra", "4c", 0.1965, 0.25, 0.101], ["O", "4c", 0.3608, 0.25, 0.4656], ["H", "4c", 0.2509, 0.25, 0.4212], ["Br", "4c", 0.4609, 0.25, 0.8284]]}}, "notes_on_the_results": {"notes": ["Through its 3 O and 5 Br, Ra shares faces with 2 Ra, edges with 6 Ra, and corners with 8 Ra.", "The relaxed crystal is itself among the listed phases, one built by analogy with a form of BaOHBr.", "No moments survive from a start with parallel spins.", "The band gap is direct, at Γ."]}, "run_times": {"relaxation_and_ground_state": ["The learned potential PET-MAD, first guess at the structure, which DFT may not use (16 atoms): 10 s on 4 vCPUs (AMD EPYC).", "r²SCAN single point, 3 runs (16 atoms): from 22 s (24 k-points) to 73 s (45 k-points, spin-polarised) on 4 vCPUs (Intel Xeon), summing to 2.2 min.", "r²SCAN relaxation, 2 runs (16 atoms, 45 k-points): 12 s (2 steps) and 45 s (11 steps) on 16 vCPUs.", "r²SCAN single point with band energies (16 atoms, 45 k-points, bands at 54 k-points): 24 s on 16 vCPUs (Intel Xeon).", "r²SCAN single point with band energies (16 atoms, 45 k-points, bands at 4 k-points): 19 s on 4 vCPUs (Intel Xeon).", "r²SCAN+SOC single point with band energies, 2 runs (16 atoms, 24 k-points): 59 s (bands at 12 k-points) and 6.5 min (with a search for the band edges over many further k-points) on 16 vCPUs (Intel Xeon).", "Together these used 2.5 vCPU-hours."]}}